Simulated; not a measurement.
{"formula": "Na3PaF8", "space_group": "Pm-3m", "property": "Bader charges", "method": {"name": "r²SCAN, with Bader's analysis of the density", "program": "our DFT code", "known_error": "In our tests on over 100 crystals, our DFT code's and VASP's mean charges of an element differed by 0.01 e in the median, and by about 0.3 e at most, in perchlorates, where our DFT code's match a calculation with all the electrons."}, "notes": ["A Bader charge is not an oxidation state: in a salt it's usually smaller, and in an alloy it also counts how the atoms share the space.", "Our own script averages the atoms' charges, and gives any maximum of the density on a bond between two like atoms of a non-metal or metalloid to those atoms.", "The values leave out spin–orbit coupling.", "The remaining notes are on the crystal's structure and ground state.", "Few compounds of Pa have been made, so a missing competing phase is likelier than usual.", "Where empty 5f levels set the gap, that in r²SCAN can be far narrower than a hybrid functional's, and we haven't tested it against measurement.", "With spin–orbit coupling a gap in r²SCAN is usually too narrow, so it needn't be nearer the real one than the gap without."], "structure": {"cell": {"a": 5.419}, "sites": [["Na", "3c", 0, 0.5, 0.5], ["Pa", "1a", 0, 0, 0], ["F", "8g", 0.2352, 0.2352, 0.2352]], "relaxed_in": "r²SCAN", "starting_structure": "a calculated one from the Alexandria database"}, "values": {"mean_charges_e": {"Na": 0.92, "Pa": 3.28, "F": -0.75}, "mean_basin_volumes_Å3": {"Na": 8.1, "Pa": 14.7, "F": 14.8}}, "ground_state": {"method": "r²SCAN", "program": "our DFT code", "energy_above_hull_meV_per_atom": 0, "magnetic_order": "none"}, "run_times": {"this_property": ["Our DFT code, r²SCAN single point with Bader charges (12 atoms, 256 k-points): 15 s on 4 vCPUs (Intel Xeon)."]}}